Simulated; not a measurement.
{"what": "Modifying a surface, as before an etch: OH replaced by F, on amorphous HfO₂ with 6.7 OH per nm²", "coverage": "8 exchanges in the cell, which is 6.7 per nm²", "series": "The coverage changes, through 1, 2, 4, 6 and 8 in the cell.", "method": "Plane-wave PAW DFT in our DFT code, with a smooth cutoff centred on 570 eV, a Γ-centred 2×2 mesh, a dipole correction, and Gaussian smearing of 0.02 eV, extrapolated to zero. Slabs and gases were relaxed in r²SCAN+rVV10. RPBE, rev-vdW-DF2 and HSE06 are single points on the r²SCAN+rVV10 structures and lattice, and of those only rev-vdW-DF2 has dispersion. The cell keeps the untreated lattice, so a modified layer can be strained. Energies have no zero-point, thermal or spin–orbit terms, and none is a barrier. Each slab's energy had a search for lower electronic states, spin-polarised ones included (a lighter one in HSE06). Each gas is the lowest of a few shapes, in each functional's own lowest spin, which needn't be the measured ground state.", "starting_surface": "Hf₂₈H₁₄O₆₃, over 119.5 Å². The slab was cut from a glass that the learned potential PET-MAD-S 1.6 quenched from the melt, and that r²SCAN+rVV10 relaxed to zero stress. Its lower part is held, and carries three split water molecules. That potential placed the water, and annealed the slab, and r²SCAN+rVV10 then chose among several forms. This is one patch of 1.2 nm² of one glass, whose sites differ from each other and from other patches'.", "search": "Basin hopping with short anneals, on the learned potentials PET-MAD-XS and PET-MAD-S (1.6), which have no spin, tried 9,736 structures, with the added atoms on the surface, in its bonds and beneath it. From the lowest, 200 more were tried on another learned potential. The lowest structures from other starting surfaces and with other added elements were also tried here, first on a learned potential. The surface's own atoms could move, but none was added or lost beyond the exchange, which fixes only the net composition. A structure didn't count if a molecule had come off (but for a hydride that hydrogen bonds hold), if two like added atoms had bonded, if one lay among the held atoms, or if it stood over 6 Å above the starting top. DFT calculated 20 of them and relaxed 16, with PET-MAD-S choosing the optimiser's steps. The lowest in this cell needn't be the real surface's form, nor one that it can reach.", "known_errors": "This surface's values haven't been checked against measurements. On elemental metals, r²SCAN+rVV10 overbound 14 measured adatoms by a mean 12% of their bonds (0.41 eV), and RPBE erred by 5%. Against nine measured enthalpies of reactions among main-group gases, the bare electronic energies were off by a mean 2% (0.16 eV) in r²SCAN+rVV10, 8% in RPBE, 5% in rev-vdW-DF2 and 2% in HSE06. Against four of tungsten's fluorides, which also lack spin–orbit coupling, r²SCAN+rVV10 overbound by a mean 7% (0.9 eV). Removal energies haven't been checked against measurements, and aren't etch rates. They can jump by several eV between coverages, with how well the hole heals. Of about 1,600 whose remaining atoms another calculation also reached, a fifth were over 10% lower with the rest in its lowest known form. RPBE's removal energies can be far below the others'. In one test each on Si, TiN and HfO₂, relaxing the slabs in RPBE at its own volume raised them by 1, 5 and 19% (up to 0.65 eV), which closed under a fifth of that difference. A second search, twice as hard and from another seed, ended over 0.05 eV a cell above or below the first in 3 of 78 plain overlayers, and in 33 of 76 rebuilt layers. Those 33 differed by a median 3% of the mean reaction energy (0.04 eV), and four by over 10%. On the same structures and one k-point, VASP differed from our DFT code by a mean 0.7% in both 173 reaction energies (0.01 eV) and 100 removal energies (0.03 eV). Lower structures can still have been missed. A rebuilt layer's shift of levels depends on the structure that its search ended in, which all the methods share. In 76 such layers a second search moved it by a mean 22% (0.24 eV) in r²SCAN+rVV10, and by up to 2 eV, with a change of sign. It moved 78 plain overlayers' shifts by a mean 4%, and seven of those by 0.05 to 0.5 eV.", "lowest_structure_in_r²SCAN+rVV10": "Back bonds broken in the cell, besides those of the atoms that were exchanged: 2. Added atoms that lie beneath a neighbour: 0. New bonds among the surface's own atoms: 2 Hf–O.", "reaction_energies_eV (negative is downhill)": [{"reaction": "OH(surface) + HF(g) → F(surface) + H₂O(g)", "mean_from_the_starting_surface": {"r²SCAN+rVV10": -0.39, "RPBE": -0.47, "rev-vdW-DF2": -0.35, "HSE06": -0.41}, "methods_on_its_sign": "they agree", "mean_from_6_to_8_in_the_cell": {"r²SCAN+rVV10": -0.15, "RPBE": -0.23, "rev-vdW-DF2": -0.13, "HSE06": -0.16}}, {"reaction": "OH(surface) + 1/2 F₂(g) → F(surface) + 1/2 O₂(g) + 1/2 H₂(g)", "mean_from_the_starting_surface": {"r²SCAN+rVV10": -0.71, "RPBE": -0.81, "rev-vdW-DF2": -0.64, "HSE06": -0.7}, "methods_on_its_sign": "they agree"}], "taking_off_an_atom": {"about": "The energy to take one atom of the surface into the gas, alone or with ligands from within 5 Å. PET-MAD-S ranked up to 12 unlike atoms that have enough within that reach, mostly with only their own and the nearest others, and DFT relaxed what the easiest of those left behind. That had no further search, so each value is an upper bound on its reaction's energy in this cell. A lone atom was taken from a modified site. Bonds and moves are net changes, since a like atom can drop into the hole. Only these products were tried.", "from_this_surface": [{"leaves_as": "HfF₄(g)", "its_unpaired_electrons_in_r²SCAN+rVV10": 0, "energy_eV": {"r²SCAN+rVV10": 6.18, "RPBE": 3.96, "rev-vdW-DF2": 5.33, "HSE06": 5.35}, "methods_on_the_sign": "they agree", "bonds_cut": {"Hf–O": 3, "Hf–F": 3}, "its_ligands": "It had 3 of its 4 ligands, and took 1 from other atoms.", "atoms_tried": 7, "largest_move_of_the_rest_Å": 1.44}]}, "the_modified_layer": {"about": "All in r²SCAN+rVV10, as means over each group. For the surface's own atoms, two numbers are the values before and after the modification. Bonds are judged by distance. A back bond joins two of the starting surface's atoms, other than H and terminal groups, and counts as broken once it's 25% longer or another atom has gone into it. ICOHP (more negative for a stronger covalent bond, and not a bond energy) and the bond order ICOBI come from our DFT code's own, still provisional projection, and compare only between bonds of the same elements. Bader's charges are left out where their basins are in doubt. Löwdin's depend on the projection, and show only trends.", "added_atoms": [{"atoms": "6 F, bonded to 2 Hf", "height_over_those_Å": 1.03, "Bader_charge_e": -0.76, "Löwdin_charge_e": -0.45, "F–Hf": {"length_Å": 2.133, "range_Å": [2.0, 2.33], "ICOHP_eV": -3.98, "ICOBI": 0.41}}, {"atoms": "2 F, bonded to 1 Hf", "height_over_those_Å": 1.51, "Bader_charge_e": -0.71, "Löwdin_charge_e": -0.45, "F–Hf": {"length_Å": 1.921, "ICOHP_eV": -6.84, "ICOBI": 0.79}}], "lowest_and_highest_added_atom_over_the_starting_top_Å": [-2.73, -0.04], "mean_distance_to_the_nearest_like_added_atom_Å": {"F": 2.62}, "the_surface's_atoms": [{"atoms": "4 Hf, bonded to 1 F of the added atoms", "rise_Å": -0.05, "Bader_charge_e": [2.71, 2.72], "change_of_Löwdin_charge_e": 0.04, "back_bonds_an_atom": {"before": 6.8, "kept": 5.5, "lost_in_the_exchange": 1.2}, "kept_back_bonds": {"to": "O", "length_Å": [2.149, 2.136], "ICOHP_eV": [-4.37, -4.51], "ICOBI": [0.538, 0.557]}}, {"atoms": "2 Hf, bonded to 3 F of the added atoms", "rise_Å": -0.01, "Bader_charge_e": [2.73, 2.78], "change_of_Löwdin_charge_e": 0.1, "back_bonds_an_atom": {"before": 6.0, "kept": 3.5, "lost_in_the_exchange": 2.5}, "kept_back_bonds": {"to": "O", "length_Å": [2.058, 2.066], "ICOHP_eV": [-5.47, -5.38], "ICOBI": [0.67, 0.664]}}, {"atoms": "1 Hf, bonded to 4 F of the added atoms", "rise_Å": 0.26, "Bader_charge_e": [2.74, 2.8], "change_of_Löwdin_charge_e": 0.16, "back_bonds_an_atom": {"before": 6.0, "kept": 2.0, "broken": 1.0, "lost_in_the_exchange": 3.0}, "kept_back_bonds": {"to": "O", "length_Å": [2.078, 2.031], "ICOHP_eV": [-5.08, -5.93], "ICOBI": [0.628, 0.758]}}], "broken_back_bonds_in_the_cell": 2}, "levels_eV": {"about": "The edges are the highest filled and lowest empty levels on the mesh, from the vacuum over the top face. The whole slab's are often states of its untreated back, so the upper half's take only levels with a third or more of their weight above about the starting slab's middle, and can jump by 1 eV or more as a level crosses that share. They are a thin slab's, which may be surface states, and aren't the bulk's ionisation energy or electron affinity.", "edges": {"r²SCAN+rVV10": {"before": {"whole_slab": [-5.67, -1.39], "upper_half": [-5.67, -1.39]}, "after": {"whole_slab": [-7.67, -3.35], "upper_half": [-7.67, -3.2]}}, "HSE06": {"before": {"whole_slab": [-6.37, -1.06], "upper_half": [-6.37, -1.06]}, "after": {"whole_slab": [-8.41, -2.98], "upper_half": [-8.41, -2.82]}}}, "rise_of_the_vacuum_level_over_the_held_atoms'_potential": {"r²SCAN+rVV10": 2.0, "RPBE": 1.91, "rev-vdW-DF2": 1.95, "HSE06": 2.06}}, "other_structures": {"others_that_r²SCAN+rVV10_relaxed_to_within_0.01_to_0.2_eV_a_cell": 4, "some_with_other_sites_or_bonds (which needn't be the next lowest)": [{"r²SCAN+rVV10_energy_above_this_one_eV_a_cell": 0.43, "added_atoms": "5 F bonded to 2 Hf; 2 F bonded to 1 Hf; 1 F bonded to 3 Hf. Broken bonds of the surface's own: 0. New ones: 2."}]}, "structure": {"about": "Relaxed in r²SCAN+rVV10, in Cartesian Å, and without its 59 deepest atoms.", "cell": [[11.045, 0.0, 0.0], [-0.301, 10.819, 0.0], [0.0, 0.0, 32.0]], "added": ["F 4.19 5.25 14.96", "F 2.82 6.74 13.30", "F 5.29 3.35 13.16", "F 3.73 0.65 13.10", "F 2.71 3.52 13.05", "F 6.58 0.20 12.69", "F 0.07 7.90 12.27", "F 2.17 9.08 12.26"], "others": ["Hf 4.17 5.13 13.07", "O 5.83 6.00 12.48", "Hf 4.93 1.68 11.97", "O 0.76 5.08 11.82", "Hf 1.87 6.95 11.47", "O 9.64 10.54 11.41", "O 8.99 6.70 11.25", "O 3.17 5.38 11.23", "Hf 7.92 0.17 11.14", "Hf 1.92 3.43 11.11", "O 1.68 1.26 11.07", "Hf 7.09 5.91 11.03", "O 6.62 1.96 10.96", "O 8.38 4.32 10.95", "O 7.88 8.94 10.78", "O 3.92 2.91 10.75", "Hf 9.89 8.53 10.71", "Hf 2.34 10.25 10.65", "Hf 10.23 5.16 10.62", "O 4.50 0.21 10.60", "O 0.01 3.14 10.22", "O 2.88 8.09 10.16", "O 8.92 1.67 10.14", "Hf 10.85 1.03 10.02", "O 0.31 6.94 9.97", "O 0.47 9.84 9.82", "O 5.96 4.49 9.75", "Hf 7.57 3.06 9.54", "O 6.66 10.54 9.46", "O 6.67 6.94 9.41"]}, "beyond_DFT": {"method": "The RPA is exact exchange and the random-phase approximation's correlation on PBEsol's orbitals, in our DFT code, as single points without spin on the r²SCAN+rVV10 structures, and rSE adds renormalised single excitations. The slabs have one shifted k-point, or 2×2 where that needed a large correction, and 10 Å or more of vacuum, and the response a cutoff of 200 eV, with our DFT code's own corrections for the mesh and that cutoff. A 2×2 mesh moved three such energies by at most 2%, and six with large corrections by 1 to 22% (about 0.02 eV at most). 400 eV moved three on Si(100) by about 1%. These values haven't been checked against measurements.", "k_mesh": "1×1", "reaction": "OH(surface) + HF(g) → F(surface) + H₂O(g)", "mean_from_the_starting_surface_eV": {"RPA": -0.34, "RPA+rSE": -0.39}, "doubts": ["rSE may overbind on a metal with an empty d shell: against 13 measured adsorptions on TiO₂ it did so by a mean 29% (0.23 eV), where the plain RPA erred by 8%."]}, "run_times": ["r²SCAN+rVV10 relaxation of the starting surface in our DFT code, with other functionals' single points (105 atoms): 673 s on 16 vCPUs (AMD EPYC).", "r²SCAN+rVV10 relaxations of a gas in our DFT code, with other functionals' single points, 6 runs (2 to 5 atoms): 29 to 1,851 s each on 8 vCPUs (AMD EPYC).", "r²SCAN+rVV10 relaxations with the treatment undone, in our DFT code (105 atoms): 708 s on 16 vCPUs (AMD EPYC).", "HSE06 single points in our DFT code, from r²SCAN+rVV10's states (105 atoms): 58 s on one H200.", "basin hopping on the learned potentials PET-MAD-XS and PET-MAD-S (1.6), 2 runs (97 atoms): 1,752 to 2,147 s each on 16 vCPUs (AMD EPYC, Intel Xeon).", "random changes to structures, with no calculation: 6 s on 4 vCPUs (AMD EPYC).", "relaxations with a learned potential, and not DFT, 2 runs (97 atoms): 3 to 12 s each on one shared H100.", "r²SCAN+rVV10 relaxations of a coverage's candidates in our DFT code, with other functionals' single points (97 atoms): 4,215 s on 16 vCPUs (AMD EPYC).", "r²SCAN+rVV10 relaxations of the surfaces that products leave behind, in our DFT code, with other functionals' single points (92 atoms): 938 s on 16 vCPUs (AMD EPYC).", "HSE06 single points in our DFT code, from r²SCAN+rVV10's states (97 atoms): 95 s on one H100.", "the RPA on PBEsol's orbitals, in our DFT code, 2 runs (3 to 97 atoms): 14 to 64 s each on one H100.", "the RPA on PBEsol's orbitals, in our DFT code, 2 runs (2 to 105 atoms): 10 to 66 s each on one H200."]}